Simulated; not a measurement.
{"formula": "Ni4Zn3", "space_group": "R-3", "property": "orbital make-up of the electronic states", "method": {"name": "r²SCAN, with Löwdin's projections of the states", "program": "our DFT code", "known_error": "In our tests on 61 crystals, our DFT code and VASP agreed within 0.05 eV on a centre and 1 point on a share nine times in ten, but another choice of orbitals often changes a share by 10 to 60% of itself, and typically moves a centre by 0.1 eV, or by 0.3 for an early metal's d and 0.7 for a metal's p."}, "notes": ["Our DFT code projects the states on free atoms' orbitals, made orthogonal by Löwdin's method, and our own script averages over energy, so counts and shares are approximate.", "A shell's centre is the mean energy of the middle 80% of its filled states, over all its element's atoms, and its marks are the means around their 10% and 90% points. Its count includes its share of the bonds, so a formally empty shell has one too.", "In our tests against measurement (in arXiv:1505.05245 and arXiv:2007.11150), r²SCAN put the d states of Zn and Cd 1.6 to 3.2 eV too high.", "Energies are from the Fermi level, and states are counted down to −12 eV, or −17 for Zn 3d. A shell may have gaps between its marks, so its centre is a mean and needn't be a level. Weight in a distant band can pull a mark far out, and the centre too.", "Densities of states are of both spins, and are converged to about 5%, except beside narrow peaks and in dips. Those at the Fermi level are averaged over about 0.1 eV, so beside a steep edge they take in its tail.", "The rest of the states lies in shells that aren't named, such as most elements' outer s, or in no orbital, as between the atoms. Most metals' empty p shells aren't projected on, so their neighbours' counts and shares take in part of that weight."], "values": {"filled_shells": {"Ni 3d": {"electrons_per_atom": 9.0, "centre_eV": -1.82, "lower_mark_eV": -3.4, "upper_mark_eV": -0.7}, "Zn 3d": {"electrons_per_atom": 10.0, "centre_eV": -7.44, "lower_mark_eV": -7.9, "upper_mark_eV": -6.8}}, "states_at_the_fermi_level_per_eV_per_atom": 0.61, "mean_states_per_eV_per_atom_in_ranges_from_the_fermi_level": {"−1.5 to 0 eV": 1.47, "−0.3 to 0 eV": 0.48, "0 to 0.3 eV": 0.57, "0 to 1.5 eV": 0.39}, "shares_at_the_fermi_level_percent": {"Ni 3d": 73, "Zn 3d": 1, "the rest": 27}, "states_at_the_fermi_level_per_eV_per_atom_of_its_element": {"Ni 3d": 0.77, "Zn 3d": 0.01}}, "structure": {"cell": {"a": 10.592, "c": 4.918}, "sites": [["Ni", "3a", 0, 0, 0], ["Ni", "3b", 0, 0, 0.5], ["Ni", "18f", 0.0471, 0.2376, 0.1647], ["Zn", "18f", 0.0466, 0.2353, 0.669]], "relaxed_in": "r²SCAN", "starting_structure": "a calculated one from the Alexandria database"}, "ground_state": {"method": "r²SCAN", "program": "our DFT code", "energy_above_hull_meV_per_atom": 24, "magnetic_order": "none"}, "notes_on_the_results": {"notes": ["Within 1.5 eV of the Fermi level the density of states, per eV and atom and averaged over about 0.1 eV, is highest (3.14) at −1.20 eV. It stays above half of that from −1.88 to −1.02 eV, which reaches beyond those 1.5 eV. Within 1.5 eV of the Fermi level it is lowest (0.26) at +1.45 eV."]}, "run_times": {"this_property": ["Our DFT code, r²SCAN single point with density of states (14 atoms, 8×8×8 k-mesh, 15×15×15 k-mesh for the density of states): 61 s on 16 vCPUs (AMD EPYC)."]}}